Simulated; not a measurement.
{"formula": "BaIrO3", "space_group": "C2/c", "property": "magnetic ordering temperature, exchange couplings and magnons", "method": {"name": "r²SCAN linear response, with a classical Monte Carlo", "program": "The DFT code and UppASD 6.0.2"}, "notes": ["These values belong to the calculated collinear order, which may well not be the real one, and another order would have others.", "The spins are turned slightly, with all the electrons free to relax, and the energy is mapped on E = −Σ J e·e over pairs of unit vectors, so a positive J favours parallel spins.", "The Curie–Weiss temperature is much rougher than an ordering temperature, and can have the wrong sign where couplings compete.", "A coupling's neighbours are the number of such pairs that an atom of its first site has, on average.", "An element's sites are numbered as they come in the structure.", "The values leave out spin–orbit coupling.", "The remaining notes are on the crystal's structure and ground state.", "The measured crystal that matches it was made under high pressure, and may be only metastable at normal pressure.", "A real form can lie above another if it is made at high pressure or temperature. DFT can also misrank two forms, as r²SCAN puts rutile above anatase, and hcp Co above bcc.", "Without a U, r²SCAN can turn an insulating oxide or halide with moments into a metal.", "The magnetic orders were compared without spin–orbit coupling, which is strong on Ir, and can change which is lowest.", "r²SCAN can give a metal moments that are too large, or that the real one lacks, and can choose the wrong order."], "caution": "Some of these results are doubtful; see the notes after them.", "structure": {"cell": {"a": 5.759, "b": 9.905, "c": 14.414, "beta": 91.91}, "sites": [["Ba", "4e", 0, 0.0038, 0.25], ["Ba", "8f", 0.0097, 0.3336, 0.5937], ["Ir", "4a", 0, 0, 0], ["Ir", "8f", 0.0102, 0.3349, 0.1546], ["O", "4e", 0, 0.4858, 0.25], ["O", "8f", 0.0459, 0.1548, 0.0874], ["O", "8f", 0.2021, 0.0892, 0.9079], ["O", "8f", 0.2196, 0.4097, 0.4429], ["O", "8f", 0.2765, 0.2367, 0.7425]], "relaxed_in": "r²SCAN", "starting_structure": "a measured one from the Crystallography Open Database"}, "values": {"curie_temperature_K": 167, "mean_field_temperature_K": 387, "curie_weiss_temperature_K": 240, "model_keeps_the_order": true, "magnon_bandwidth_meV": 633, "spin_wave_stiffness_meV_Å2": 211, "exchange_stiffness_pJ_per_m": 1.2, "mean_spins_with_what_they_induce_μB": {"Ir1": 1.47, "Ir2": 0.72}, "chief_couplings": [{"pair": "Ir2–Ir2", "distance_Å": 2.76, "neighbours": 1, "J_meV": 45.4}, {"pair": "Ir2–Ir2", "distance_Å": 5.58, "neighbours": 1, "J_meV": -6.1}, {"pair": "Ir2–Ir2", "distance_Å": 5.73, "neighbours": 2, "J_meV": -2.7}, {"pair": "Ir2–Ir2", "distance_Å": 5.73, "neighbours": 2, "J_meV": -1.6}, {"pair": "Ir1–Ir2", "distance_Å": 3.98, "neighbours": 2, "J_meV": 33.9}, {"pair": "Ir1–Ir2", "distance_Å": 4.0, "neighbours": 4, "J_meV": 26.1}, {"pair": "Ir1–Ir1", "distance_Å": 5.73, "neighbours": 2, "J_meV": -22.1}, {"pair": "Ir1–Ir1", "distance_Å": 5.73, "neighbours": 2, "J_meV": -9.1}, {"pair": "Ir1–Ir1", "distance_Å": 5.76, "neighbours": 2, "J_meV": -8.7}]}, "measured": ["Measured on BaIrO3 (monoclinic, C2/m): Curie temperature 183 K (polycrystal, onset, in 5 kOe field, dc magnetic susceptibility).", "Measured on BaIrO3 (phase not stated): Curie temperature 175 K."], "ground_state": {"method": "r²SCAN", "program": "dft", "energy_above_hull_meV_per_atom": 36, "magnetic_order": "ferromagnetic"}, "notes_on_the_results": {"notes": ["An oxide or a halide without a gap is often a false metal, whose couplings can be far from the real crystal's.", "In this calculation it is a metal. The moments on O2 (0.15 μB), O3 (0.13 μB) and O4 (0.16 μB) count as induced, and not as spins. Induced moments are by Hirshfeld's partitioning.", "All of one atom's couplings add up to: Ir1 +85.1, Ir2 +107 meV. The model fades them out between 12 and 24 Å, and each sum is of the faded ones, though the chief couplings are given whole.", "In the model this order is stable against every small turn, so no spiral, canting or other order lies lower.", "Pairs with the small moments of Ir2 carry 86% of the couplings. Such moments change their size as they turn, which the model leaves out, so the temperatures are rough. Couplings that oppose this order cancel 41% of those that favour it. The Monte Carlo's figure is sensitive to errors in that share.", "The magnons are from linear spin-wave theory without anisotropy. Their stiffness is the geometric mean of three principal values that run from 160 to 310 meV Å². The higher magnons would be broadened by the electrons' spin flips.", "The response is on a k-mesh of 252 points, with a smearing of 0.1 eV.", "A metal's distant couplings converge slowly. In our test on 142 metals of up to 16 atoms, by the force theorem, a k-mesh 1.5 times as fine, with the couplings faded out by 36 Å, changed the mean-field temperature by a median 1%. It changed those stiffnesses and magnon speeds that we would give as values by a median 3%, and one in ten by over 14%, and it reversed the order's stability against small turns in 9 of the metals.", "The remaining notes are on the crystal's structure and ground state.", "The gap with spin–orbit coupling isn't given, since it didn't pass our checks.", "The crystal lies 36 meV per atom above another structure of this formula, one from our own calculations in space group Pnma."]}, "run_times": {"this_property": ["r²SCAN single point (30 atoms, 42 k-points, spin-polarised, light settings): 36 s on 16 vCPUs (Intel Xeon).", "r²SCAN single point with exchange couplings (30 atoms, 252 k-points, spin-polarised): 24 min on 16 vCPUs (Intel Xeon).", "UppASD, classical Heisenberg Monte Carlo temperature scan with the model's ground state and spin waves (6 spins and 2,522 couplings per cell, supercells of some thousands of spins): 6.0 min on 2 vCPUs (AMD EPYC).", "Together these used 6.7 vCPU-hours."]}}